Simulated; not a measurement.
{"formula": "Cs3TbTm2Se6", "space_group": "C2/m", "property": "refractive index and optical absorption", "method": {"name": "r²SCAN+rVV10 by independent particles, moved to HSE06's gap, without excitons, local fields, phonons or spin–orbit coupling", "program": "our DFT code", "known_error": "We have no test with 4f electrons held in the core, and in our tests on 54 other crystals with direct gaps over 1.2 eV, it missed the refractive index measured below the gap by 3% on average."}, "notes": ["The 4f electrons of Tb and Tm are held in the core, so every transition from or to them is missing, and the real crystal can absorb light below these onsets.", "The onsets share the error of HSE06's gap. In our tests on six semiconductors with 4f electrons in the core, HSE06's gap was narrower than the measured one, mostly an edge of absorption, by 0.35 eV on average and by up to 0.6.", "Coordinates of k are in the reciprocal axes of the conventional cell.", "The remaining notes are on the crystal's structure and ground state.", "Tb and Tm are calculated as trivalent, with their 4f electrons held in the core, so those moments and levels are left out. Their PAW files are pslibrary's, regenerated with an added f projector that was set by agreement with VASP.", "Tm's empty 4f level may really lie below the conduction band, and narrow the gap.", "The gap in r²SCAN+rVV10 is usually too narrow, unless a real 4f level lies inside it."], "values": {"refractive_index_at_long_wavelengths": 2.28, "electronic_permittivity": 5.21, "refractive_index_at_589_nm": 2.42, "refractive_index_at_589_nm_by_polarisation": {"perpendicular to the ab plane": 2.36, "along b": 2.45, "along a": 2.45}, "birefringence_at_long_wavelengths": 0.064, "birefringence_at_589_nm": 0.089, "abbe_number": 12, "onset_of_direct_absorption_at_1_per_μm_eV": 3.37, "onset_above_band_gap_eV": 0.8, "onset_of_direct_absorption_at_10_per_μm_eV": 3.46, "direct_absorption_at_589_nm_per_μm": 0, "efficiency_of_an_ideal_solar_cell_0.5_μm_thick_by_direct_absorption_percent": 1.4}, "structure": {"cell": {"a": 7.227, "b": 12.518, "c": 8.647, "beta": 106.19}, "sites": [["Cs", "2a", 0, 0, 0], ["Cs", "4g", 0, 0.3346, 0], ["Tb", "2d", 0, 0.5, 0.5], ["Tm", "4h", 0, 0.1668, 0.5], ["Se", "4i", 0.2239, 0, 0.6849], ["Se", "8j", 0.2307, 0.3311, 0.6855]], "relaxed_in": "r²SCAN+rVV10", "starting_structure": "a calculated one from the Alexandria database"}, "ground_state": {"method": "r²SCAN+rVV10", "program": "our DFT code", "energy_above_hull_meV_per_atom": 2, "magnetic_order_without_4f_moments": "none"}, "notes_on_the_results": {"notes": ["Every transition is moved up by 0.52 eV, which makes the least direct gap 3.06 eV, as in HSE06. The band gap in HSE06 is 2.57 eV, and without phonons nothing is absorbed between the two.", "The transition across r²SCAN+rVV10's least direct gap, at a point near k = (0.51, 0.3, −0.45), is forbidden or nearly so: its Kane energy 2|p|²/m is under 0.01 eV. The first transition at that point whose mean Kane energy is 1 eV or more lies 0.40 eV higher.", "Direct absorption that is under 1 per μm, but can still matter in a thick piece, begins at the least direct gap of 3.06 eV.", "The polarisations' onsets lie close together: their spread, from where one reaches 1 per μm to where all do, is 0.02 eV.", "Up to 10 eV, the mean ε₂, smoothed by 0.1 eV, has peaks of 7.0 at 4.2 eV and 8.2 at 7.3 eV.", "Sunlight (AM1.5G) offers 5.4 mA/cm² above the band gap of 2.57 eV, of which a film 500 nm thick on a mirror, with no reflection at its front, absorbs 0.7 by direct transitions. With only the radiative loss of a perfect absorber with that gap, a film's efficiency would be 1.4%. With so indirect a gap a real film also absorbs with a phonon's help, as silicon does, and could be far more efficient."]}, "run_times": {"this_property": ["Our DFT code, HSE06 single point with band energies (12 atoms, 30 k-points, bands at 4 k-points): 4.8 min on 16 vCPUs (Intel Xeon).", "Our DFT code, r²SCAN+rVV10 single point with independent-particle optics (12 atoms, 48 k-points, 159 bands, k·p interpolation between the k-points): 2.7 min on 4 vCPUs (Intel Xeon).", "Our DFT code, r²SCAN+rVV10 single point with independent-particle optics (12 atoms, 48 k-points, 1 k-point for the optics, 43 empty bands): 47 s on 4 vCPUs (Intel Xeon).", "Together these used 91 vCPU-minutes."]}}